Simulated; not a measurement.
{"formula": "LaAuS2", "space_group": "C2/m", "property": "spin–orbit splittings at the band edges", "method": {"name": "r²SCAN with spin–orbit coupling", "program": "dft", "known_error": "In our tests on 11 semiconductors with no atom heavier than tellurium, r²SCAN's split-off energies were typically 5% under the measured ones (in Carrier and Wei, arXiv:cond-mat/0403409), while its gaps are usually too narrow, and its spin splittings have had only one test against measurement (Sakano et al., arXiv:1205.3005)."}, "notes": ["The bands, and so the gap, were made self-consistent with spin–orbit coupling, with no atom moved.", "The crystal has an inversion, which with time reversal keeps every level twofold, so no band's spins are split.", "Coordinates of k are in the reciprocal axes of the conventional cell.", "The remaining notes are on the crystal's structure and ground state.", "The gap in r²SCAN+rVV10 is typically 20 to 30% too narrow, by our tests."], "caution": "The crystal's structure or ground state is in some doubt; see the notes after the results.", "values": {"r²SCAN_gap_without_the_coupling_eV": 1.67, "r²SCAN_gap_with_the_coupling_eV": 1.6, "valence_top_at": "zone-boundary point k = (0, 0, 0.5)", "conduction_bottom_at": "zone-boundary point k = (1, 0, 0)", "valence_spin_splitting_meV": 0, "valence_spin_splitting_coefficient_α_eV_Å": 0, "conduction_spin_splitting_meV": 0, "conduction_spin_splitting_coefficient_α_eV_Å": 0}, "structure": {"cell": {"a": 7.478, "b": 4.568, "c": 6.902, "beta": 111.32}, "sites": [["La", "2a", 0, 0, 0], ["Au", "2c", 0, 0, 0.5], ["S", "4i", 0.2761, 0, 0.7888]], "relaxed_in": "r²SCAN+rVV10", "starting_structure": "a calculated one from the Alexandria database"}, "ground_state": {"method": "r²SCAN+rVV10", "program": "dft", "energy_above_hull_meV_per_atom": 141, "magnetic_order": "none"}, "notes_on_the_results": {"notes": ["Without the coupling, neither edge is a threefold level that lies clear of the other bands, so no split-off energy is given.", "The remaining notes are on the crystal's structure and ground state.", "Another structure of this formula, one from Alexandria in space group Pnnm, lies 83 meV per atom below the crystal."]}, "run_times": {"this_property": ["r²SCAN single point, 2 runs (4 atoms): 7 s (84 k-points) and 10 s (405 k-points) on 4 vCPUs (Intel Xeon).", "r²SCAN single point with band energies, 3 runs (4 atoms, 84 k-points): from 6 s (bands at 22 k-points) to 9 s (bands at 162 k-points) on 4 vCPUs (Intel Xeon), summing to 23 s.", "r²SCAN+SOC single point with band energies (4 atoms, 84 k-points, with a search for the band edges over many further k-points): 11 s on 16 vCPUs (Intel Xeon).", "Together these used 5.6 vCPU-minutes."]}}